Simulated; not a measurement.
{"formula": "V6AuSb", "space_group": "Pm-3", "property": "magnetic moments under pressure", "method": {"name": "r²SCAN, from cells of slightly less and more volume with the shape and atoms relaxed, at 0 K", "program": "dft", "known_error": "In our tests of r²SCAN on three strongly magnetic metals, the net moment's fall with pressure was within 12% of the measured one in two of them, but three times too small in YFe₂, and in 29 crystals whose d ln m/d ln V was 1 or more, another meta-GGA found no magnetic order in half, and typically differed by a factor of two in the rest."}, "notes": ["r²SCAN can give V, Cr or Mn moments that are too large, or that the real metal lacks, and may then make it far too soft. In one test, on ten metals in which a third or more of the atoms were of those elements and had at least 1 μB, three bulk moduli were 24 to 43% below the measured ones, and the rest within 18%.", "The values leave out spin–orbit coupling.", "The remaining notes are on the crystal's structure and ground state.", "r²SCAN can give a metal moments that are too large, or that the real one lacks, and can choose the wrong order."], "caution": "The crystal's structure or ground state is in some doubt; see the notes after the results.", "values": {"log_moment_slope_with_log_volume": 2.77, "hydrostatic_bulk_modulus_GPa": 133}, "structure": {"cell": {"a": 4.949}, "sites": [["V", "6f", 0.247, 0, 0.5], ["Au", "1a", 0, 0, 0], ["Sb", "1b", 0.5, 0.5, 0.5]], "relaxed_in": "r²SCAN", "starting_structure": "a calculated one from the Open Quantum Materials Database"}, "ground_state": {"method": "r²SCAN", "program": "dft", "energy_above_hull_meV_per_atom": 22, "magnetic_order": "antiferromagnetic"}, "notes_on_the_results": {"notes": ["With 2% less and more volume (steps of 0.02 in ln V), and the shape and atoms relaxed, in the same magnetic order, the pressure changes by +2.78 and −2.53 GPa, which is a bulk modulus of 133 GPa.", "The integral of the spin density's size, which is 1.23 μB per atom, changes by −5.70% when squeezed and by +5.38% when stretched, so d ln m/d ln V is 2.77.", "The remaining notes are on the crystal's structure and ground state.", "In its magnetic order, a distortion strains the crystal by up to 1.0% and shifts atoms by up to 0.04 Å, which is averaged out in the structure that is given."]}, "run_times": {"this_property": ["r²SCAN relaxation in a fixed cell, 5 runs (8 atoms, 686 k-points, spin-polarised): from 25 s (1 step) to 38 s (4 steps) on 16 vCPUs (AMD EPYC), summing to 2.7 min."]}}